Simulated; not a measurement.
{"formula": "Sr3Cu4Al2", "space_group": "C2/m", "property": "orbital make-up of the electronic states", "method": {"name": "r²SCAN, with Löwdin's projections of the states", "program": "our DFT code", "known_error": "In our tests on 61 crystals, our DFT code and VASP agreed within 0.05 eV on a centre and 1 point on a share nine times in ten, but another choice of orbitals often changes a share by 10 to 60% of itself, and typically moves a centre by 0.1 eV, or by 0.3 for an early metal's d and 0.7 for a metal's p."}, "notes": ["Our DFT code projects the states on free atoms' orbitals, made orthogonal by Löwdin's method, and our own script averages over energy, so counts and shares are approximate.", "A shell's centre is the mean energy of the middle 80% of its filled states, over all its element's atoms, and its marks are the means around their 10% and 90% points. Its count includes its share of the bonds, so a formally empty shell has one too.", "Energies are from the Fermi level, and states are counted down to −12 eV, or −17 for Al 3p. A shell may have gaps between its marks, so its centre is a mean and needn't be a level. Weight in a distant band can pull a mark far out, and the centre too.", "Densities of states are of both spins, and are converged to about 5%, except beside narrow peaks and in dips. Those at the Fermi level are averaged over about 0.1 eV, so beside a steep edge they take in its tail.", "The rest of the states lies in shells that aren't named, such as most elements' outer s, or in no orbital, as between the atoms. Most metals' empty p shells aren't projected on, so their neighbours' counts and shares take in part of that weight.", "The empty d shell of Sr is projected on for the shares, and not for the counts.", "The d shell of Sr is wide enough to take in part of the neighbours' states, so its weight at the Fermi level can be too high."], "structure": {"cell": {"a": 11.249, "b": 4.343, "c": 8.587, "beta": 101.8}, "sites": [["Sr", "2a", 0, 0, 0], ["Sr", "4i", 0.3772, 0, 0.6159], ["Cu", "4i", 0.0917, 0, 0.6521], ["Cu", "4i", 0.249, 0, 0.9192], ["Al", "4i", 0.3243, 0, 0.2096]], "relaxed_in": "r²SCAN", "starting_structure": "a calculated one from the Alexandria database"}, "values": {"filled_shells": {"Cu 3d": {"electrons_per_atom": 9.8, "centre_eV": -3.12, "lower_mark_eV": -3.9, "upper_mark_eV": -2.5}, "Al 3p": {"electrons_per_atom": 3.2, "centre_eV": -2.09, "lower_mark_eV": -4.7, "upper_mark_eV": -0.3}}, "states_at_the_fermi_level_per_eV_per_atom": 0.47, "mean_states_per_eV_per_atom_in_ranges_from_the_fermi_level": {"−1.5 to 0 eV": 0.47, "−0.3 to 0 eV": 0.55, "0 to 0.3 eV": 0.39, "0 to 1.5 eV": 0.54}, "shares_at_the_fermi_level_percent": {"Sr 4d": 36, "Al 3p": 36, "Cu 3d": 10, "the rest": 18}, "states_at_the_fermi_level_per_eV_per_atom_of_its_element": {"Sr 4d": 0.51, "Cu 3d": 0.11, "Al 3p": 0.76}}, "ground_state": {"method": "r²SCAN", "program": "our DFT code", "energy_above_hull_meV_per_atom": 35, "magnetic_order": "none"}, "notes_on_the_results": {"notes": ["Within 1.5 eV of the Fermi level the density of states, per eV and atom and averaged over about 0.1 eV, is highest (0.76) at +1.05 eV. Within 1.5 eV of the Fermi level it is lowest (0.36) at +0.20 eV."]}, "run_times": {"this_property": ["Our DFT code, r²SCAN single point with density of states, 2 runs (9 atoms, 405 k-points, 2,048-point k-mesh for the density of states): 46 to 55 s each on 16 vCPUs (AMD EPYC).", "Of these, the runs added for the analysis of the shells (methods run: r²SCAN) used 12 vCPU-minutes.", "Of these, the runs added for the analysis of the Fermi level (methods run: r²SCAN) used 15 vCPU-minutes.", "A calculation may also rest on runs that weren't added for it."]}}